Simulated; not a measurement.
{"formula": "Ba2CaMoO6", "space_group": "Fm-3m", "property": "Seebeck coefficient against doping and temperature", "of": {"carriers": "holes"}, "method": {"name": "Boltzmann equation at a constant relaxation time, on r²SCAN's bands with spin–orbit coupling", "program": "The DFT code and BoltzTraP2 26.3.1"}, "notes": ["BoltzTraP2 interpolated the bands from 59 k-points that symmetry leaves distinct, and misses further points near the edges by about 1 meV.", "Each mass is that of one parabolic band with as many holes and the same conductivity or Seebeck coefficient.", "While one sign of carrier conducts, the coefficient depends on how the relaxation time changes with energy, and not on its length. The second set of values has scattering in proportion to the density of states, which in doped crystals missed measurements by more, nearly always falling short, and sometimes had the wrong sign.", "Doping only moves the Fermi level in the static crystal's bands, which is crude at 10²¹ per cm³. Phonon drag and polarons are left out, and whether the crystal can be so doped or so heated isn't calculated.", "The remaining notes are on the crystal's structure and ground state.", "The gap in r²SCAN is typically 20 to 30% too narrow, by our tests."], "caution": "Some of these results are doubtful; see the notes after them.", "values": {"net_doping_per_cm3": [1e+18, 1e+19, 1e+20, 1e+21], "seebeck_coefficient_microvolt_per_K": {"300 K": [762, 563, 366, 177], "600 K": [828, 630, 431, 234], "900 K": [858, 660, 462, 263]}, "seebeck_coefficient_with_scattering_by_density_of_states_microvolt_per_K": {"300 K": [704, 506, 312, 149], "600 K": [801, 603, 405, 214], "900 K": [837, 639, 441, 243]}, "conductivity_over_relaxation_time_1e18_per_ohm_m_s": {"300 K": [0.011, 0.11, 1.1, 11], "600 K": [0.01, 0.1, 1.0, 10], "900 K": [0.0093, 0.093, 0.92, 9.0]}, "fermi_level_below_the_valence_band_top_eV": {"300 K": [-0.16, -0.1, -0.04, 0.03], "600 K": [-0.38, -0.26, -0.14, -0.01], "900 K": [-0.61, -0.43, -0.25, -0.06]}, "conductivity_mass_in_electron_masses": {"300 K": [2.5, 2.5, 2.5, 2.6], "600 K": [2.7, 2.7, 2.7, 2.8], "900 K": [3.0, 3.0, 3.1, 3.1]}, "seebeck_mass_in_electron_masses": {"300 K": [8.0, 8.0, 8.0, 7.9], "600 K": [6.7, 6.7, 6.6, 6.4], "900 K": [5.6, 5.6, 5.6, 5.4]}, "highest_power_factor_over_relaxation_time_1e10_W_per_m_K2_s": {"300 K": 34, "600 K": 55, "900 K": 62}, "doping_at_that_power_factor_per_cm3": {"300 K": 1e+21, "600 K": 1e+21, "900 K": 1e+21}, "seebeck_coefficient_at_that_power_factor_microvolt_per_K": {"300 K": 177, "600 K": 234, "900 K": 263}, "gap_of_these_bands_eV": 2.5}, "structure": {"cell": {"a": 8.391}, "sites": [["Ba", "8c", 0.25, 0.25, 0.25], ["Ca", "4a", 0, 0, 0], ["Mo", "4b", 0.5, 0.5, 0.5], ["O", "24e", 0.2712, 0, 0]], "relaxed_in": "r²SCAN", "starting_structure": "a measured one from the Crystallography Open Database"}, "ground_state": {"method": "r²SCAN", "program": "dft", "energy_above_hull_meV_per_atom": 0, "magnetic_order": "none"}, "notes_on_the_results": {"notes": ["The bands have a gap of 2.50 eV, against a gap of 2.50 eV without spin–orbit coupling.", "Within 0.3 eV of their top, the valence bands have maxima at Γ (one valley, shared by 2 bands) and at Γ (one valley, 0.02 eV lower).", "The highest power factor is sought among the dopings of 10¹⁷ to 10²¹ per cm³ that give the coefficient the carriers' own sign, and leave the Fermi level within 0.5 eV of the gap. At 300, 600 and 900 K it is still rising at one of those limits."], "on_the_method": {"known_error": "In our only tests with gaps over 1 eV in r²SCAN, on three oxides and TiCoSb, whose gaps reach 2.2 eV, it fell short of all 14 measured coefficients, typically by a third."}}, "run_times": {"this_property": ["r²SCAN+SOC single point with band energies, 2 runs (10 atoms, 4×4×4 k-mesh): 8 s (bands at 20 k-points) and 13 s (bands at 71 k-points) on 16 vCPUs (AMD EPYC).", "BoltzTraP2, band interpolation and Boltzmann transport (10 atoms, 12 bands, 59 irreducible k-points): 7 s on 4 vCPUs (Intel Xeon).", "BoltzTraP2, band interpolation and search for valleys (10 atoms, 12 bands, 59 irreducible k-points): 3 s on 4 vCPUs (Intel Xeon).", "Together these used 6.3 vCPU-minutes."]}}